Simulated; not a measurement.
{"formula": "NaGeO(PO4)", "space_group": "C2/c", "property": "band gap", "method": {"name": "HSE06, without phonons or spin–orbit coupling, but for the values that name the coupling", "program": "dft", "known_error": "In our tests on crystals other than halides to which it gave 4 to 6 eV, HSE06 missed 14 measured band gaps by 0.4 eV on average, nearly always too narrow, and 28 edges of absorption by as much, either way."}, "notes": ["Coordinates of k are in the reciprocal axes of the conventional cell."], "structure": {"cell": {"a": 6.476, "b": 8.408, "c": 6.646, "beta": 114.08}, "sites": [["Na", "4e", 0, 0.3333, 0.25], ["Ge", "4a", 0, 0, 0], ["P", "4e", 0, 0.6825, 0.25], ["O", "4e", 0, 0.0729, 0.25], ["O", "8f", 0.0997, 0.2115, 0.6212], ["O", "8f", 0.1833, 0.4274, 0.9109]], "relaxed_in": "r²SCAN", "starting_structure": "a calculated one from the Alexandria database"}, "values": {"band_gap_eV": 5.66, "gap_type": "indirect", "valence_top_at": "zone-boundary point k = (0.5, 0.5, 0)", "conduction_bottom_at": "Γ", "least_direct_gap_eV": 5.81, "least_direct_gap_at": "Γ", "band_gap_with_spin_orbit_eV": 5.66}, "ground_state": {"method": "r²SCAN", "program": "dft", "energy_above_hull_meV_per_atom": 0, "band_gap_eV": 4.43, "magnetic_order": "none"}, "notes_on_the_results": {"notes": ["Spin–orbit coupling doesn't change the gap in r²SCAN on this structure, and so is taken not to change HSE06's."]}, "run_times": {"this_property": ["HSE06 single point with band energies (16 atoms, 45 k-points, bands at 5 k-points): 8 s on 16 vCPUs (AMD EPYC).", "r²SCAN+SOC single point with band energies (16 atoms, 63 k-points, with a search for the band edges over many further k-points): 24 s on 16 vCPUs (Intel Xeon).", "Together these used 8.5 vCPU-minutes.", "Of these, the runs added for a study of the band edges with spin–orbit coupling (methods run: r²SCAN+SOC) used 6.4 vCPU-minutes.", "A calculation may also rest on runs that weren't added for it."]}}